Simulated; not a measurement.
{"capacitor": "A film of wurtzite GaN (0001), 8 cation planes thick, at the polar bulk's lattice, between Ir(111) electrodes", "model": "It's a periodic stack at 0 K, which starts as one domain with abrupt, coherent interfaces, though the search may move their outermost anions. One slab of the electrode joins the film's top to the next image's bottom, which shorts the capacitor. The cell's area is 26.3 Å², each plane has 3 of the film's cations, and the electrodes are strained onto it. Unless a change is named, the film starts stoichiometric, in whole bilayers. Polarisation is counted from the flat, layered form's, so it points to the metal-polar face.", "method": "Plane-wave PAW DFT in VASP 6.6.1 at 520 eV, with 6 irreducible k-points, Gaussian smearing of 0.15 eV and no spin. For each face the learned potential PET-MAD proposed structures, from a basin-hopping search of the registry and the outermost atoms' places, at one orientation of the electrode. Where it found several low ones, they were ranked by three DFT steps each, in a film of 6 cation planes whose middle was held as in the bulk. The whole stack's atoms and its third cell vector were then relaxed in r²SCAN+rVV10, with PET-MAD proposing the steps. Every other method is a single point on that structure. A barrier is the distance from the Fermi level to the film's band edge, extrapolated to its outermost cations along the straight line of the electrostatic potential at its middle's atoms, whose slope is the field. In a polar (001) fluorite that line is fitted with a tail from each face, which falls to 31% a plane, so its field is the one that the middle would have without the faces' distortions. r²SCAN+rVV10's edges are those of a crystal that repeats the film's middle, on a Γ-centred mesh and without spin–orbit coupling. Each other method's edges are those, moved by its difference from r²SCAN+rVV10 in the bulk. r²SCAN+rVV10, PBEsol, LDA and RPBE, whose gaps are too small, are each self-consistent in the whole stack. The values with HSE06's edges keep r²SCAN+rVV10's potential and Fermi level in the stack. The polarisation is the Berry phase of the crystal that repeats the middle, and the displacement field adds the electrons' response to the film's field, by PBEsol's optical permittivity. A layer's offset is null where it lacks a fifth or more of the bulk's anions. A contact is a pair within 1.2 times the sum of its covalent radii, and isn't a bond where anions lie between two metals.", "known_errors": "These ideal interfaces miss our marks against measured ones, which are rough, oxidised and full of defects. Our 52 barriers with HSE06's edges are a mean of 0.6 eV (28%) off, counting three that we couldn't calculate as wholly wrong, and their changes between electrodes 0.47 eV (94%), with 71% of signs right. In GaN the Fermi level always came out too near the valence band, by up to 1.2 eV. In our own tests, HSE06 in the whole stack differed from its edges alone by a mean of 0.15 eV, and by up to 0.7 (25%). An electrode twice as thick moved two stacks' barriers by up to 0.07 eV (3%), and Quantum ESPRESSO matched VASP's PBEsol barriers to a mean of 0.01 eV (under 1%). The barriers' changes on switching also miss our mark. Eight are a mean of 0.7 eV (130%) from measured ones, which is worse than guessing no change. SrRuO₃'s screening length on BaTiO₃ is 2.1 and 3.4 times two measured ones. An electrode twice as thick moved two stacks' changes by 0.05 eV (14 and 10%). Faces of nearly the same energy can have very different barriers, and the search can miss a lower one. Between HfO₂, Hf₀.₅Zr₀.₅O₂ and ZrO₂ on one electrode, beyond the usual shift between those films, 30% of the barriers differed by over 0.25 eV (14% of their mean), and the worst by 2.5 eV, which can reverse the change on switching. So such a difference may come from the face that was found, and not from the film or electrode.", "numerical_checks": "The relaxation took 4 DFT points, and left a largest force of 0.025 eV/Å. A single point with spin ended with no moment over 0.05 µB. A finer k-mesh moves PBEsol's barriers by up to 0.007 eV (0.4% of its gap), and the voltage across the film from 0.528 to 0.537 V (by 2%).", "the_film's_bulk": {"lattice": "stress-free", "atoms_in_its_cell": 4, "that_cell's_r²SCAN+rVV10_edges_A": [3.181, 3.181, 5.181], "angles_deg": [90.0, 90.0, 120.0], "gaps_eV": {"r²SCAN+rVV10": 2.32, "PBEsol": 1.91, "LDA": 1.96, "RPBE": 2.01, "TASK": 3.0, "HSE06": 3.25}, "the_polar_phase's_r²SCAN+rVV10_polarisation_across_the_film_uC_per_cm2": 133.9, "its_PBEsol_optical_permittivity": 5.9}, "the_electrodes": {"crystal": "fcc Ir", "face": "Ir(111)", "r²SCAN+rVV10_bulk_a_b_c_A": [3.847, 3.847, 3.847], "principal_strains_to_fit_the_film_percent": [1.3, 1.3], "atomic_planes": 5, "atoms_in_its_first_plane": {"Ir": 4}}, "on_switching": {"about": "The downward state is the upward one inverted. Each polarity has its own lowest interfaces, so these include any change in their bonding or registry, which a real electrode may not follow. The effective screening length is ε₀ times the barrier's change over the displacement field's, and is negative where that bonding outweighs the imperfect screening.", "either_electrode": {"electron_barrier_with_the_polarisation_pointing_away_less_towards_it_eV": {"r²SCAN+rVV10": -0.56, "PBEsol": -0.53, "LDA": -0.51, "RPBE": -0.54, "the_methods_agree_in_sign": "yes", "PBEsol_on_a_finer_k-mesh": -0.54}, "r²SCAN+rVV10_effective_screening_length_A": -0.018}}, "polarised_upwards": {"outcome": "It stays polar, with 101% of the bulk's polarisation across its middle.", "between_the_outermost_cation_planes_A": 18.19, "barriers_at_the_bottom_and_top_eV": {"HSE06's edges on r²SCAN+rVV10's line-up": {"for_electrons": [1.46, 2.02], "for_holes": [1.79, 1.23]}, "r²SCAN+rVV10": {"for_electrons": [1.09, 1.64], "for_holes": [1.23, 0.67]}, "PBEsol": {"for_electrons": [0.81, 1.33], "for_holes": [1.1, 0.57]}, "LDA": {"for_electrons": [0.86, 1.38], "for_holes": [1.1, 0.59]}, "RPBE": {"for_electrons": [0.87, 1.41], "for_holes": [1.15, 0.6]}, "PBEsol_on_a_finer_k-mesh": {"for_electrons": [0.8, 1.34], "for_holes": [1.1, 0.57]}}, "upward_field_in_the_film_MV_per_cm": {"r²SCAN+rVV10": 3.1, "PBEsol": 2.9, "LDA": 2.8, "RPBE": 3.0}, "r²SCAN+rVV10_in_the_middle": {"upward_polarisation_of_its_structure_at_no_field_uC_per_cm2": 135.1, "upward_displacement_field_uC_per_cm2": 136.7, "strain_across_the_film_percent": -0.1}, "r²SCAN+rVV10_cation_planes_from_the_bottom": {"height_A": [0.0, 2.6, 5.19, 7.77, 10.36, 12.95, 15.54, 18.19], "cations'_offset_above_their_layer's_anions_A": [0.63, 0.64, 0.64, 0.64, 0.64, 0.64, 0.64, 0.7], "that_offset_in_the_bulk_A": [0.64, 0.64, 0.64, 0.64, 0.64, 0.64, 0.64, 0.64], "states_at_the_Fermi_level_per_eV_and_cation": [0.038, 0.0036, 0.00056, 0.00018, 0.0005, 0.0029, 0.019, 0.048], "cations'_mean_Bader_charge_e": [1.6, 1.62, 1.62, 1.62, 1.62, 1.62, 1.61, 1.4]}, "r²SCAN+rVV10_interfaces": {"bottom": {"outermost_cations_to_the_electrode's_first_plane_A": 2.7, "that_plane's_buckling_A": 0.15, "outermost_non-metals'_heights_beyond_those_cations_A": {"N": [0.63, 0.63, 0.63]}, "contacts_from_the_film_to_the_electrode": [{"pair": "N–Ir", "per_nm2": 11.4, "shortest_and_mean_A": [2.15, 2.15]}, {"pair": "Ga–Ir", "per_nm2": 19.0, "shortest_and_mean_A": [2.71, 3.06]}], "Bader_charge_of_the_electrode's_nearer_half_e_per_nm2": 2.28, "outermost_non-metals'_mean_Bader_charges_e": {"N": -1.4}, "search": "PET-MAD relaxed 192 structures, and DFT tried 2. In J/m² over the chosen one they had 0.00, 0.07 in r²SCAN+rVV10, roughly, and 0.00, 0.04 on PET-MAD."}, "top": {"outermost_cations_to_the_electrode's_first_plane_A": 2.38, "that_plane's_buckling_A": 0.06, "outermost_non-metals'_heights_beyond_those_cations_A": {"N": [-0.7, -0.7, -0.7]}, "contacts_from_the_film_to_the_electrode": [{"pair": "Ga–Ir", "per_nm2": 26.6, "shortest_and_mean_A": [2.48, 2.77]}], "the_film_is_reconstructed_here": "Its outermost cations lie up to 1.8 Å from the bulk's sites.", "Bader_charge_of_the_electrode's_nearer_half_e_per_nm2": -2.84, "outermost_non-metals'_mean_Bader_charges_e": {"N": -1.55}, "search": "PET-MAD relaxed 192 structures, and DFT tried 3. In J/m² over the chosen one they had 0.01, 0.02, 0.00 in r²SCAN+rVV10, roughly, and -0.01, -0.00, 0.00 on PET-MAD."}}, "r²SCAN+rVV10_structure": {"formula": "N24Ga24Ir20", "cell_A": [[0.0, 5.51, 0.0], [-4.772, 2.755, 0.0], [-1.587, -0.908, 32.017]], "atoms_x_y_z_A": "Ir -0.85 4.13 -4.87; Ir -0.77 1.39 -4.87; Ir -3.18 2.70 -4.87; Ir -3.19 5.50 -4.84; Ir -0.01 5.49 -2.81; Ir -2.52 4.05 -2.67; Ir -2.28 6.81 -2.67; Ir -0.02 2.88 -2.67; N -1.67 6.47 -0.63; N -3.11 3.72 -0.63; N 0.00 3.58 -0.63; Ga 0.00 5.51 -0.11; Ga -1.60 2.75 0.05; Ga -3.19 5.51 0.06; N -4.77 2.76 1.88; N -1.59 2.76 1.99; N -3.18 5.51 2.00; Ga -1.57 0.91 2.60; Ga -3.19 3.67 2.60; Ga -4.77 6.45 2.60; N -1.58 0.92 4.54; N -3.18 3.67 4.54; N -4.77 6.45 4.54; Ga -1.59 2.76 5.18; Ga -3.18 5.52 5.18; Ga -4.77 2.76 5.20; N -1.59 2.76 7.12; N -3.18 5.52 7.12; N -4.77 2.76 7.14; Ga -1.59 0.93 7.77; Ga -3.17 3.68 7.77; Ga -4.77 6.43 7.77; N -1.59 0.92 9.72; N -3.18 3.68 9.72; N -4.77 6.43 9.72; Ga -4.77 2.76 10.36; Ga -1.59 2.76 10.36; Ga -3.18 5.52 10.36; N -4.77 2.76 12.31; N -1.59 2.76 12.31; N -3.18 5.51 12.31; Ga -1.58 0.92 12.95; Ga -3.18 3.67 12.95; Ga -4.77 6.43 12.95; N -1.58 0.92 14.90; N -3.18 3.68 14.90; N -4.77 6.42 14.90; Ga -4.77 8.26 15.54; Ga -1.59 2.76 15.54; Ga -3.17 5.51 15.54; N -4.77 8.25 17.49; N -1.59 2.76 17.49; N -3.17 5.52 17.49; Ga -4.77 4.59 18.13; Ga -1.59 4.59 18.22; Ga -3.17 1.84 18.22; Ir -0.01 4.58 20.55; Ir -2.39 5.97 20.55; Ir -2.40 3.21 20.55; Ir -0.01 1.83 20.61; Ir -1.60 4.59 22.74; Ir -3.98 3.21 22.75; Ir -1.62 1.82 22.75; Ir -4.00 5.98 22.75; Ir -0.81 5.97 24.93; Ir -3.20 4.58 24.94; Ir -0.81 3.21 24.94; Ir -3.20 7.34 24.97"}}, "run_times": ["r²SCAN+rVV10 relaxation of the film's bulk crystal in VASP (4 atoms): 376 s on 32 vCPUs (AMD EPYC).", "r²SCAN+rVV10, PBEsol, LDA, RPBE, TASK band edges of the film's bulk crystal in VASP (4 atoms): 32 s on 32 vCPUs (AMD EPYC).", "HSE06 band edges of the film's bulk crystal in VASP (4 atoms): 191 s on 32 vCPUs (AMD EPYC).", "r²SCAN+rVV10 Berry phases and PBEsol optical permittivity of the film's bulk crystal in VASP (4 atoms): 230 s on 32 vCPUs (AMD EPYC).", "r²SCAN+rVV10 relaxation of an electrode's bulk crystal in VASP (4 atoms): 359 s on 16 vCPUs (AMD EPYC).", "search for an interface's structure with the learned potential PET-MAD, 2 runs (44 atoms): 191 to 255 s each on 32 vCPUs (AMD EPYC, Intel Xeon).", "first relaxation of a capacitor with the learned potential PET-MAD, 5 runs (56 to 68 atoms): 10 to 21 s each on 8 vCPUs (AMD EPYC).", "r²SCAN+rVV10 relaxation of a capacitor in VASP, with steps from PET-MAD, 5 runs (56 to 68 atoms): 1,282 to 1,732 s each on 32 vCPUs (AMD EPYC, Intel Xeon).", "r²SCAN+rVV10 single point of a capacitor in VASP, with Bader charges by critic2 (68 atoms): 561 s on 32 vCPUs (Intel Xeon).", "PBEsol, LDA, RPBE single points of a capacitor in VASP (68 atoms): 561 s on 32 vCPUs (Intel Xeon).", "PBEsol single point of a capacitor in VASP (68 atoms): 398 s on 32 vCPUs (Intel Xeon).", "r²SCAN+rVV10 single point of a capacitor with spin in VASP (68 atoms): 1,388 s on 32 vCPUs (AMD EPYC).", "single points of a capacitor in VASP, with no result: 693 s on 32 vCPUs (Intel Xeon).", "r²SCAN+rVV10 band edges and Berry phase of a crystal that repeats the film's middle in VASP (4 atoms): 58 s on 32 vCPUs (AMD EPYC)."]}